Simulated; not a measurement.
{"step": "Si3H8* + F* → SiH3SiH2SiH2* + HF*", "face": "HfSi(210)", "about": "Part of a network of reactions for the thermal atomic layer deposition of HfSi on itself. The slab was cut from the crystal at rev-vdW-DF2's lattice (a = 6.878, b = 3.778, c = 5.234 Å), and is 6.0 Å thick, with its lowest 42% of atoms held and Si outermost. In rev-vdW-DF2 it had the lowest surface energy of 39 endings of 9 low-index faces that aren't polar, each in its smallest cell, at chemical potentials midway between those of the film's equilibria with its two neighbouring solids. In rev-vdW-DF2's tests of this slab with Cl, CO and an adatom, a finer k-mesh than the energies' moved an energy of adsorption by up to 0.004 eV (0.2%), a wider cell (where the site was the same) by 0.009 eV (0.5%), and more held layers by 0.07 eV (4.1%), where the percentages are of those energies' mean size.", "method": "Plane-wave PAW DFT in our DFT code. rev-vdW-DF2 made the structures and vibrations, from starts that learned potentials proposed, and r²SCAN+rVV10, optB88-vdW and RPBE are single points on those structures. optB88-vdW is close kin to rev-vdW-DF2, so their agreement shows little, and RPBE has no dispersion, so it binds large fragments too weakly. A star marks what is adsorbed. Each fragment is alone in its cell on a clean face, where a film that grows is crowded and rough. Energies are electronic, with no zero-point energy unless they say so. The slab is Hf24Si24, with its lowest 20 atoms held, in a cell of 1.07 nm² by 25 Å, with a dipole correction. Its k-mesh is 2×2 shifted for structures and 3×3 for energies, which are extrapolated from a Gaussian smearing of 0.2 eV. Each energy had a search for lower electronic states. rev-vdW-DF2's also tested for a magnet, and the other methods have spin only where it found one. Wavenumbers are with the slab held still, so by the reduced mass the stretch of a bond to one of its atoms is too low, by up to about half where that atom is much the lighter. Reactants and products are each at their lowest found, and apart, from runs that aren't among those timed here. For a metal complex that any cycle doses, a whole silane, H2, O2, O3 and N2O, that is only among the forms in which it lands from the gas. Atoms count as bonded within 1.22 times the sum of their covalent radii plus 0.1 Å, and hollows of different stacking aren't told apart.", "search": "The learned potential PET-MAD began 18 scans and 40 guesses with the bonds half made, and refined the lowest, which it also tried at 24 other places. Another learned potential climbed from 32 copies of the lowest tops. DFT tried 3 of the lowest paths, and a lower one may exist. Moves between sites and conformers are taken to be faster than the step. One calculator jumped between all these structures, which is the likely cause of any warning on its trajectory's energy.", "known_errors": ["Against 15 barriers of small molecules on Ru, Rh, Ir and NiAl, derived from measurements (three are those of functionals that match molecular beams, one of them RPBE), the mean absolute error was 0.41 eV (46% of the mean size) in rev-vdW-DF2, 0.50 (55%) in r²SCAN+rVV10, 0.35 (39%) in optB88-vdW and 0.16 (18%) in RPBE. On average rev-vdW-DF2 put the 7 from the gas 0.56 eV (77%) too low, the 5 splittings on the surface 0.29 eV (31%) too low and the 3 recombinations 0.28 eV (22%) too high. In rev-vdW-DF2, 29 differences between them of over 0.2 eV (0.87 on average) were 58% off, and 86% had the right sign. So rev-vdW-DF2 missed our pass mark (0.2 eV and 25%, with differences under 50% off and 85% right in sign). RPBE met it. Trends between faces are barely tested. No measured case had a halogen, a precursor or a large ligand, or was on Mo or a silicide.", "A random 162 steps were searched again on PET-MAD alone, about three times as hard and from another seed. In rev-vdW-DF2 its top was over 0.1 eV lower (about 14% of a typical barrier) in 24, and that much higher in 11. Only 10 of the lower ones were converged saddles that lead to the products, and those were at most 0.5 eV lower.", "As a test of the program alone, VASP made r²SCAN+rVV10 single points on the same structures for 1099 steps of smaller fragments without spin. Its barriers differed from our DFT code's by a mean 0.004 eV (0.6% of their mean size), and by at most 0.03."], "outcome": "The top is a saddle that was converged on DFT's forces, with a negative curvature along its mode. DFT relaxations from its two sides gave the structures before and after it. Those could stop at 0.05 eV/Å, so either may be a shelf and no true minimum.", "top_above_the_reactants_eV": {"rev-vdW-DF2": 1.91, "r²SCAN+rVV10": 1.96, "optB88-vdW": 1.89, "RPBE": 1.79, "range": "0.17 eV, 9% of their mean size (0.07 eV without RPBE)"}, "rates": {"about": "By transition-state theory, at kT/h over the highest in free energy of the top and the two sides, with no tunnelling, diffusion or count of equivalent paths. Where two fragments meet, a constant is per site, and is to be multiplied by both coverages. The adsorbate's atoms vibrate harmonically on a rigid slab, with imaginary modes and those under 50 cm⁻¹ raised to that, which understates the entropy of what is loosely bound.", "°C": [200, 300, 400], "forward": {"rev-vdW-DF2_zero_point_change_to_the_top_eV": -0.11, "rev-vdW-DF2_prefactor_over_the_top_at_300_°C_per_s": "7.6e+12", "log10_rate_constant_per_s": {"rev-vdW-DF2": [-6.4, -3.0, -0.5], "r²SCAN+rVV10": [-6.9, -3.4, -0.9], "optB88-vdW": [-6.1, -2.7, -0.4], "RPBE": [-5.0, -1.8, 0.4], "range": [1.9, 1.6, 1.3], "range_without_RPBE": [0.8, 0.7, 0.5]}}, "backward": {"rev-vdW-DF2_zero_point_change_to_the_top_eV": -0.16, "rev-vdW-DF2_prefactor_over_the_top_at_300_°C_per_s": "8.7e+12", "log10_rate_constant_per_s": {"rev-vdW-DF2": [6.0, 7.3, 8.2], "r²SCAN+rVV10": [5.2, 6.6, 7.6], "optB88-vdW": [6.9, 8.0, 8.8], "RPBE": [6.4, 7.6, 8.5], "range": [1.7, 1.4, 1.2], "range_without_RPBE": [1.7, 1.4, 1.2]}}}, "in_rev-vdW-DF2": {"apart": {"Si3H8*": "Si to 2 Hf and 1 Si (×2); H to 1 Hf (×4); Si to 2 Hf", "F*": "F to 1 Hf", "HF*": "F to 1 Hf", "SiH3SiH2SiH2*": "Si to 1 Hf and 1 Si; H to 1 Hf (×3); Si to 2 Hf; Si to 2 Hf and 1 Si"}, "along_the_path": {"before": {"eV_against_the_top_on_the_structures_mesh": -1.66, "parting_Si8–H11_Å": 1.63, "forming_H11–F12_Å": 3.05, "bonded": "Si to 2 Hf and 1 Si (×2); H to 1 Hf (×4); F to 1 Hf"}, "top": {"eV_against_the_top_on_the_structures_mesh": 0.0, "parting_Si8–H11_Å": 2.23, "forming_H11–F12_Å": 1.18, "bonded": "Si to 2 Hf and 1 Si (×2); H to 1 Hf (×3); F to 1 Hf"}, "after": {"eV_against_the_top_on_the_structures_mesh": -0.11, "parting_Si8–H11_Å": 2.84, "forming_H11–F12_Å": 0.98, "bonded": "Si to 2 Hf and 1 Si (×2); H to 1 Hf (×3); F to 1 Hf"}}, "at_the_top": {"bonds_to_the_slab_Å": {"Si1–Si(s)": [2.77], "Si1–Hf(s)": [2.85, 2.91], "H2–Hf(s)": [1.97], "H3–Hf(s)": [2.02], "Si8–Hf(s)": [2.79, 2.99], "Si8–Si(s)": [2.81], "H9–Hf(s)": [2.02], "F12–Hf(s)": [2.17]}, "own_bonds_Å": {"Si1–H2": 1.65, "Si1–H3": 1.63, "Si1–H4": 1.5, "Si1–Si5": 2.38, "Si5–H6": 1.5, "Si5–H7": 1.5, "Si5–Si8": 2.39, "Si8–H9": 1.64, "Si8–H10": 1.52, "H11–F12": 1.18}, "bader_charge_e": -1.36, "bader_charges_e": {"Si1": 1.36, "Si5": 1.29, "Si8": 0.83, "F12": -0.72}, "work_function_eV": {"clean": 4.4, "with_it": 4.92}, "d_band_centre_of_the_bonded_atoms_when_clean_eV": 1.41, "largest_move_of_a_slab_atom_Å": 0.22, "wavenumbers_cm-1": "1025i 80 89 131 152 157 181 192 216 224 362 370 411 420 428 461 544 585 599 629 650 684 694 753 783 884 1179 1186 1233 1407 1471 1489 1999 2064 2103 2123"}}, "run_times": ["a search for a fragment's poses with the learned potential PET-MAD (59 atoms): 627 s on 16 vCPUs (AMD EPYC).", "a search for a step's saddles with the learned potential PET-MAD (60 atoms): 867 s on 16 vCPUs (AMD EPYC).", "rev-vdW-DF2 search for a saddle and its ends in our DFT code, with the learned potential PET-MAD choosing the steps, 2 runs (60 atoms): 323 to 2,218 s each on 16 vCPUs (AMD EPYC, Intel Xeon).", "rev-vdW-DF2 relaxation of a slab in our DFT code (48 atoms): 69 s on 16 vCPUs (Intel Xeon).", "rev-vdW-DF2 single point on a slab in our DFT code, with a search for lower electronic states, 3 runs (48 to 60 atoms): 46 to 216 s each on 16 vCPUs (AMD EPYC).", "r²SCAN+rVV10 single point on a slab in our DFT code, with a search for lower electronic states, 2 runs (48 to 60 atoms): 94 to 232 s each on 16 vCPUs (AMD EPYC, Intel Xeon).", "optB88-vdW single point on a slab in our DFT code, with a search for lower electronic states, 2 runs (48 to 60 atoms): 55 to 137 s each on 16 vCPUs (Intel Xeon).", "RPBE single point on a slab in our DFT code, with a search for lower electronic states, 2 runs (48 to 60 atoms): 33 to 63 s each on 16 vCPUs (AMD EPYC, Intel Xeon).", "searches for saddles and their ends with a learned potential, and not DFT (60 atoms): 16 s on one shared H100.", "rev-vdW-DF2 force constants of an adsorbate by finite differences in our DFT code, 2 runs (60 atoms): 395 to 625 s each on 16 vCPUs (AMD EPYC, Intel Xeon)."]}